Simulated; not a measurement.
{"formula": "Ti2C", "space_group": "Fd-3m", "property": "orbital make-up of the electronic states", "method": {"name": "r²SCAN, with Löwdin's projections of the states", "program": "our DFT code", "known_error": "In our tests on 61 crystals, our DFT code and VASP agreed within 0.05 eV on a centre and 1 point on a share nine times in ten, but another choice of orbitals often changes a share by 10 to 60% of itself, and typically moves a centre by 0.1 eV, or by 0.3 for an early metal's d and 0.7 for a metal's p."}, "notes": ["Our DFT code projects the states on free atoms' orbitals, made orthogonal by Löwdin's method, and our own script averages over energy, so counts and shares are approximate.", "A shell's centre is the mean energy of the middle 80% of its filled states, over all its element's atoms, and its marks are the means around their 10% and 90% points. Its count includes its share of the bonds, so a formally empty shell has one too.", "Energies are from the Fermi level, and states are counted down to −17 eV. A shell may have gaps between its marks, so its centre is a mean and needn't be a level. Weight in a distant band can pull a mark far out, and the centre too.", "Densities of states are of both spins, and are converged to about 5%, except beside narrow peaks and in dips. Those at the Fermi level are averaged over about 0.1 eV, so beside a steep edge they take in its tail.", "The rest of the states lies in shells that aren't named, such as most elements' outer s, or in no orbital, as between the atoms. Most metals' empty p shells aren't projected on, so their neighbours' counts and shares take in part of that weight."], "structure": {"origin_choice": 2, "cell": {"a": 8.621}, "sites": [["Ti", "32e", 0.2437, 0.2437, 0.2437], ["C", "16c", 0, 0, 0]], "relaxed_in": "r²SCAN", "starting_structure": "a calculated one from the Materials Project"}, "values": {"filled_shells": {"Ti 3d": {"electrons_per_atom": 2.8, "centre_eV": -2.07, "lower_mark_eV": -6.1, "upper_mark_eV": -0.4}, "C 2p": {"electrons_per_atom": 3.4, "centre_eV": -3.58, "lower_mark_eV": -4.9, "upper_mark_eV": -2.3}}, "states_at_the_fermi_level_per_eV_per_atom": 0.38, "mean_states_per_eV_per_atom_in_ranges_from_the_fermi_level": {"−1.5 to 0 eV": 0.75, "−0.3 to 0 eV": 0.6, "0 to 0.3 eV": 0.26, "0 to 1.5 eV": 0.73}, "shares_at_the_fermi_level_percent": {"Ti 3d": 84, "C 2p": 6, "the rest": 9}, "states_at_the_fermi_level_per_eV_per_atom_of_its_element": {"Ti 3d": 0.48, "C 2p": 0.071}}, "ground_state": {"method": "r²SCAN", "program": "our DFT code", "energy_above_hull_meV_per_atom": 5, "magnetic_order": "none"}, "notes_on_the_results": {"notes": ["Within 1.5 eV of the Fermi level the density of states, per eV and atom and averaged over about 0.1 eV, is highest (1.60) at +0.95 eV. It stays above half of that from +0.68 to +1.08 eV. Within 1.5 eV of the Fermi level it is lowest (0.24) at +0.20 eV."]}, "run_times": {"this_property": ["Our DFT code, r²SCAN single point with density of states (12 atoms, 7×7×7 k-mesh, 13×13×13 k-mesh for the density of states): 12 s on 4 vCPUs (AMD EPYC)."]}}